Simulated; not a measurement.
{"formula": "CaMn2Ga9", "space_group": "P6/mmm", "property": "plasma frequency and Fermi velocity", "method": {"name": "r²SCAN", "program": "The DFT code and BoltzTraP2 26.3.1", "known_error": "In our tests on 28 metals, its plasma frequencies missed the measured ones by 13% in the median and were mostly too high, most of all in the magnets Fe and FeSn, at 1.7 and 2.6 times the measured."}, "notes": ["BoltzTraP2 interpolated the bands from 100 irreducible k-points. The sums over the Fermi surface are at 300 K, without spin–orbit coupling. The plasma frequency is Drude's, unscreened. All electrons are taken to have one mean free path λ, which isn't calculated. Correlations that make electrons heavier are left out.", "These are the figures of the magnetic order that is given, and can change much with that order.", "The remaining notes are on the crystal's structure and ground state.", "r²SCAN can give a metal moments that are too large, or that the real one lacks, and can choose the wrong order."], "values": {"plasma_frequency_eV": 2.85, "rms_fermi_velocity_1e5_m_per_s": 3.97, "resistivity_times_mean_free_path_1e-16_ohm_m2": 25.2, "lowest_plasma_frequency_eV": 2.29, "highest_plasma_frequency_eV": 3.72, "resistivity_times_mean_free_path_along_best_axis_1e-16_ohm_m2": 16.1, "resistivity_times_mean_free_path_along_worst_axis_1e-16_ohm_m2": 35.1}, "structure": {"cell": {"a": 8.115, "c": 3.712}, "sites": [["Ca", "1a", 0, 0, 0], ["Mn", "2c", "1/3", "2/3", 0], ["Ga", "3f", 0.5, 0, 0], ["Ga", "6m", 0.2024, 0.4048, 0.5]], "relaxed_in": "r²SCAN", "starting_structure": "a calculated one from the Alexandria database"}, "ground_state": {"method": "r²SCAN", "program": "dft", "energy_above_hull_meV_per_atom": 109, "magnetic_order": "antiferromagnetic"}, "notes_on_the_results": {"notes": ["The plasma frequency is 2.29 eV in the ab plane and 3.72 along c, with a root mean square of 2.85. On their own k-mesh, these sums have 0.35 states per eV and atom at the Fermi level.", "The resistivity times λ is 35.1 × 10⁻¹⁶ Ω m² in the ab plane and 16.1 along c, with a harmonic mean of 25.2."]}, "run_times": {"this_property": ["r²SCAN single point with band energies, 3 runs (12 atoms, 468 k-points, spin-polarised): from 73 s (bands at 49 k-points) to 2.7 min (bands at 320 k-points) on 16 vCPUs (Intel Xeon), summing to 5.5 min.", "BoltzTraP2, band interpolation and Boltzmann transport, 2 runs (12 atoms): 5 s (10 bands, 49 irreducible k-points) and 6 s (12 bands, 100 irreducible k-points) on 4 vCPUs (AMD EPYC).", "Together these used 88 vCPU-minutes."]}}